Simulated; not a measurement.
{"series": "dissociative adsorption, as the site changes (reaction: H₂O(g) → OH* + H*; crystal: Ge; face: (001)-2×1; cover of the other sites: none; site's atoms: Ge and Sn)", "what_changes": "the site", "about": "These values are gathered from the members' own records, and the series may have further members that aren't given here. A pair of members is compared in the methods that have both. The methods disagree on it if two put it in opposite orders, each by more than any stated margin, and it's otherwise too close to tell if one is within that margin. Signs are counted likewise. A percentage is null where the mean size is within the margin. Agreement between methods doesn't show that they're right.", "quantities": [{"quantity": "the barrier from the lowest earlier minimum on the surface to the saddle, in eV", "methods_and_checks": ["Plane-wave PAW DFT on slabs in the DFT code, with no zero-point terms. A learned potential proposed the structures, r²SCAN+rVV10 converged them, and any other method is a single point on those. This sort of step missed our check against measurements. Against 3 measured activation energies of hydrides' and HCl's sticking on Si(001) and Ge(001), with zero-point terms added and the lowest of our mechanisms for each, r²SCAN+rVV10 was off by 0.33 eV on average (98% of their mean size), and too low in each. On the same structures the error was 0.26 eV (77%) in HSE06-D3(BJ), 0.21 eV (62%) in rev-vdW-DF2, 0.19 eV (57%) in RPBE. An apparent activation energy of sticking is only a rough measure of the saddle's energy from the gas. RPBE has no dispersion term, so can put a state that dispersion binds, as it does a large adsorbed molecule, far too high. The methods' agreement is therefore also counted without it."], "members": [{"member": "at neighbouring atoms of two dimers in one row (bare Ge and bare Sn)", "r²SCAN+rVV10": 0.88, "HSE06-D3(BJ)": 1.06, "rev-vdW-DF2": 0.9, "RPBE": 0.95}, {"member": "at the two atoms of one dimer (bare Ge and bare Sn)", "r²SCAN+rVV10": 1.18, "HSE06-D3(BJ)": 1.34, "rev-vdW-DF2": 1.21, "RPBE": 1.29}], "agreement": {"margin": 0.03, "all methods but RPBE": {"on_each_member's_sign": {"agree": 2, "disagree": 0}, "on_each_pair's_order": {"agree": 1, "disagree": 0}}, "all methods": {"on_each_member's_sign": {"agree": 2, "disagree": 0}, "on_each_pair's_order": {"agree": 1, "disagree": 0}}, "HSE06-D3(BJ) against r²SCAN+rVV10": {"on_each_member's_sign": {"agree": 2, "disagree": 0}, "on_each_pair's_order": {"agree": 1, "disagree": 0}, "mean_difference": 0.17, "mean_absolute_difference_as_percent_of_the_mean_size": 16.5, "mean_absolute_difference_in_changes_between_members_as_percent_of_their_mean_size": 6.7}, "rev-vdW-DF2 against r²SCAN+rVV10": {"on_each_member's_sign": {"agree": 2, "disagree": 0}, "on_each_pair's_order": {"agree": 1, "disagree": 0}, "mean_difference": 0.025, "mean_absolute_difference_as_percent_of_the_mean_size": 2.4, "mean_absolute_difference_in_changes_between_members_as_percent_of_their_mean_size": 3.3}, "RPBE against r²SCAN+rVV10": {"on_each_member's_sign": {"agree": 2, "disagree": 0}, "on_each_pair's_order": {"agree": 1, "disagree": 0}, "mean_difference": 0.09, "mean_absolute_difference_as_percent_of_the_mean_size": 8.7, "mean_absolute_difference_in_changes_between_members_as_percent_of_their_mean_size": 13.3}}}, {"quantity": "the largest rise on the whole way from the reactants to the products, any desorption included, in eV", "methods_and_checks": ["Plane-wave PAW DFT on slabs in the DFT code, with no zero-point terms. A learned potential proposed the structures, r²SCAN+rVV10 converged them, and any other method is a single point on those. This sort of step missed our check against measurements. Against 3 measured activation energies of hydrides' and HCl's sticking on Si(001) and Ge(001), with zero-point terms added and the lowest of our mechanisms for each, r²SCAN+rVV10 was off by 0.33 eV on average (98% of their mean size), and too low in each. On the same structures the error was 0.26 eV (77%) in HSE06-D3(BJ), 0.21 eV (62%) in rev-vdW-DF2, 0.19 eV (57%) in RPBE. An apparent activation energy of sticking is only a rough measure of the saddle's energy from the gas. RPBE has no dispersion term, so can put a state that dispersion binds, as it does a large adsorbed molecule, far too high. The methods' agreement is therefore also counted without it."], "members": [{"member": "at neighbouring atoms of two dimers in one row (bare Ge and bare Sn)", "r²SCAN+rVV10": 0.88, "HSE06-D3(BJ)": 1.06, "rev-vdW-DF2": 0.9, "RPBE": 0.95}, {"member": "at the two atoms of one dimer (bare Ge and bare Sn)", "r²SCAN+rVV10": 1.18, "HSE06-D3(BJ)": 1.34, "rev-vdW-DF2": 1.21, "RPBE": 1.29}], "agreement": {"margin": 0.03, "all methods but RPBE": {"on_each_member's_sign": {"agree": 2, "disagree": 0}, "on_each_pair's_order": {"agree": 1, "disagree": 0}}, "all methods": {"on_each_member's_sign": {"agree": 2, "disagree": 0}, "on_each_pair's_order": {"agree": 1, "disagree": 0}}, "HSE06-D3(BJ) against r²SCAN+rVV10": {"on_each_member's_sign": {"agree": 2, "disagree": 0}, "on_each_pair's_order": {"agree": 1, "disagree": 0}, "mean_difference": 0.17, "mean_absolute_difference_as_percent_of_the_mean_size": 16.5, "mean_absolute_difference_in_changes_between_members_as_percent_of_their_mean_size": 6.7}, "rev-vdW-DF2 against r²SCAN+rVV10": {"on_each_member's_sign": {"agree": 2, "disagree": 0}, "on_each_pair's_order": {"agree": 1, "disagree": 0}, "mean_difference": 0.025, "mean_absolute_difference_as_percent_of_the_mean_size": 2.4, "mean_absolute_difference_in_changes_between_members_as_percent_of_their_mean_size": 3.3}, "RPBE against r²SCAN+rVV10": {"on_each_member's_sign": {"agree": 2, "disagree": 0}, "on_each_pair's_order": {"agree": 1, "disagree": 0}, "mean_difference": 0.09, "mean_absolute_difference_as_percent_of_the_mean_size": 8.7, "mean_absolute_difference_in_changes_between_members_as_percent_of_their_mean_size": 13.3}}}, {"quantity": "the saddle's energy from the gas, in eV", "methods_and_checks": ["Plane-wave PAW DFT on slabs in the DFT code, with no zero-point terms. A learned potential proposed the structures, r²SCAN+rVV10 converged them, and any other method is a single point on those. This sort of step missed our check against measurements. Against 3 measured activation energies of hydrides' and HCl's sticking on Si(001) and Ge(001), with zero-point terms added and the lowest of our mechanisms for each, r²SCAN+rVV10 was off by 0.33 eV on average (98% of their mean size), and too low in each. On the same structures the error was 0.26 eV (77%) in HSE06-D3(BJ), 0.21 eV (62%) in rev-vdW-DF2, 0.19 eV (57%) in RPBE. An apparent activation energy of sticking is only a rough measure of the saddle's energy from the gas. RPBE has no dispersion term, so can put a state that dispersion binds, as it does a large adsorbed molecule, far too high. The methods' agreement is therefore also counted without it."], "members": [{"member": "at neighbouring atoms of two dimers in one row (bare Ge and bare Sn)", "r²SCAN+rVV10": 0.2, "HSE06-D3(BJ)": 0.47, "rev-vdW-DF2": 0.38, "RPBE": 0.74}, {"member": "at the two atoms of one dimer (bare Ge and bare Sn)", "r²SCAN+rVV10": 0.51, "HSE06-D3(BJ)": 0.74, "rev-vdW-DF2": 0.7, "RPBE": 1.08}], "agreement": {"margin": 0.03, "all methods but RPBE": {"on_each_member's_sign": {"agree": 2, "disagree": 0}, "on_each_pair's_order": {"agree": 1, "disagree": 0}}, "all methods": {"on_each_member's_sign": {"agree": 2, "disagree": 0}, "on_each_pair's_order": {"agree": 1, "disagree": 0}}, "HSE06-D3(BJ) against r²SCAN+rVV10": {"on_each_member's_sign": {"agree": 2, "disagree": 0}, "on_each_pair's_order": {"agree": 1, "disagree": 0}, "mean_difference": 0.25, "mean_absolute_difference_as_percent_of_the_mean_size": 70.4, "mean_absolute_difference_in_changes_between_members_as_percent_of_their_mean_size": 12.9}, "rev-vdW-DF2 against r²SCAN+rVV10": {"on_each_member's_sign": {"agree": 2, "disagree": 0}, "on_each_pair's_order": {"agree": 1, "disagree": 0}, "mean_difference": 0.185, "mean_absolute_difference_as_percent_of_the_mean_size": 52.1, "mean_absolute_difference_in_changes_between_members_as_percent_of_their_mean_size": 3.2}, "RPBE against r²SCAN+rVV10": {"on_each_member's_sign": {"agree": 2, "disagree": 0}, "on_each_pair's_order": {"agree": 1, "disagree": 0}, "mean_difference": 0.555, "mean_absolute_difference_as_percent_of_the_mean_size": 156.3, "mean_absolute_difference_in_changes_between_members_as_percent_of_their_mean_size": 9.7}}}, {"quantity": "the adsorption energy, in eV", "methods_and_checks": ["Plane-wave PAW DFT on slabs in the DFT code, with no zero-point terms. A learned potential proposed the structures, r²SCAN+rVV10 converged them, and any other method is a single point on those. This sort of step missed our check against measurements. Against 3 measured activation energies of hydrides' and HCl's sticking on Si(001) and Ge(001), with zero-point terms added and the lowest of our mechanisms for each, r²SCAN+rVV10 was off by 0.33 eV on average (98% of their mean size), and too low in each. On the same structures the error was 0.26 eV (77%) in HSE06-D3(BJ), 0.21 eV (62%) in rev-vdW-DF2, 0.19 eV (57%) in RPBE. An apparent activation energy of sticking is only a rough measure of the saddle's energy from the gas. RPBE has no dispersion term, so can put a state that dispersion binds, as it does a large adsorbed molecule, far too high. The methods' agreement is therefore also counted without it."], "members": [{"member": "at neighbouring atoms of two dimers in one row (bare Ge and bare Sn)", "r²SCAN+rVV10": -0.68, "HSE06-D3(BJ)": -0.6, "rev-vdW-DF2": -0.52, "RPBE": -0.22}, {"member": "at the two atoms of one dimer (bare Ge and bare Sn)", "r²SCAN+rVV10": -0.68, "HSE06-D3(BJ)": -0.6, "rev-vdW-DF2": -0.51, "RPBE": -0.21}], "agreement": {"margin": 0.03, "all methods but RPBE": {"on_each_member's_sign": {"agree": 2, "disagree": 0}, "on_each_pair's_order": {"agree": 0, "disagree": 0, "too_close_to_tell": 1}}, "all methods": {"on_each_member's_sign": {"agree": 2, "disagree": 0}, "on_each_pair's_order": {"agree": 0, "disagree": 0, "too_close_to_tell": 1}}, "HSE06-D3(BJ) against r²SCAN+rVV10": {"on_each_member's_sign": {"agree": 2, "disagree": 0}, "on_each_pair's_order": {"agree": 0, "disagree": 0, "too_close_to_tell": 1}, "mean_difference": 0.08, "mean_absolute_difference_as_percent_of_the_mean_size": 11.8, "mean_absolute_difference_in_changes_between_members_as_percent_of_their_mean_size": null}, "rev-vdW-DF2 against r²SCAN+rVV10": {"on_each_member's_sign": {"agree": 2, "disagree": 0}, "on_each_pair's_order": {"agree": 0, "disagree": 0, "too_close_to_tell": 1}, "mean_difference": 0.165, "mean_absolute_difference_as_percent_of_the_mean_size": 24.3, "mean_absolute_difference_in_changes_between_members_as_percent_of_their_mean_size": null}, "RPBE against r²SCAN+rVV10": {"on_each_member's_sign": {"agree": 2, "disagree": 0}, "on_each_pair's_order": {"agree": 0, "disagree": 0, "too_close_to_tell": 1}, "mean_difference": 0.465, "mean_absolute_difference_as_percent_of_the_mean_size": 68.4, "mean_absolute_difference_in_changes_between_members_as_percent_of_their_mean_size": null}}}, {"quantity": "the reaction energy, in eV", "methods_and_checks": ["Plane-wave PAW DFT on slabs in the DFT code, with no zero-point terms. A learned potential proposed the structures, r²SCAN+rVV10 converged them, and any other method is a single point on those. This sort of step missed our check against measurements. Against 3 measured activation energies of hydrides' and HCl's sticking on Si(001) and Ge(001), with zero-point terms added and the lowest of our mechanisms for each, r²SCAN+rVV10 was off by 0.33 eV on average (98% of their mean size), and too low in each. On the same structures the error was 0.26 eV (77%) in HSE06-D3(BJ), 0.21 eV (62%) in rev-vdW-DF2, 0.19 eV (57%) in RPBE. An apparent activation energy of sticking is only a rough measure of the saddle's energy from the gas. RPBE has no dispersion term, so can put a state that dispersion binds, as it does a large adsorbed molecule, far too high. The methods' agreement is therefore also counted without it."], "members": [{"member": "at neighbouring atoms of two dimers in one row (bare Ge and bare Sn)", "r²SCAN+rVV10": -0.74, "HSE06-D3(BJ)": -0.55, "rev-vdW-DF2": -0.41, "RPBE": -0.15}, {"member": "at the two atoms of one dimer (bare Ge and bare Sn)", "r²SCAN+rVV10": -0.87, "HSE06-D3(BJ)": -0.72, "rev-vdW-DF2": -0.52, "RPBE": -0.24}], "agreement": {"margin": 0.03, "all methods but RPBE": {"on_each_member's_sign": {"agree": 2, "disagree": 0}, "on_each_pair's_order": {"agree": 1, "disagree": 0}}, "all methods": {"on_each_member's_sign": {"agree": 2, "disagree": 0}, "on_each_pair's_order": {"agree": 1, "disagree": 0}}, "HSE06-D3(BJ) against r²SCAN+rVV10": {"on_each_member's_sign": {"agree": 2, "disagree": 0}, "on_each_pair's_order": {"agree": 1, "disagree": 0}, "mean_difference": 0.17, "mean_absolute_difference_as_percent_of_the_mean_size": 21.1, "mean_absolute_difference_in_changes_between_members_as_percent_of_their_mean_size": 30.8}, "rev-vdW-DF2 against r²SCAN+rVV10": {"on_each_member's_sign": {"agree": 2, "disagree": 0}, "on_each_pair's_order": {"agree": 1, "disagree": 0}, "mean_difference": 0.34, "mean_absolute_difference_as_percent_of_the_mean_size": 42.2, "mean_absolute_difference_in_changes_between_members_as_percent_of_their_mean_size": 15.4}, "RPBE against r²SCAN+rVV10": {"on_each_member's_sign": {"agree": 2, "disagree": 0}, "on_each_pair's_order": {"agree": 1, "disagree": 0}, "mean_difference": 0.61, "mean_absolute_difference_as_percent_of_the_mean_size": 75.8, "mean_absolute_difference_in_changes_between_members_as_percent_of_their_mean_size": 30.8}}}]}